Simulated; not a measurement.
{"formula": "YbSc2Bi", "space_group": "Cmcm", "property": "plasma frequency and Fermi velocity", "method": {"name": "r²SCAN+rVV10", "program": "The DFT code and BoltzTraP2 26.3.1", "known_error": "In our tests on 28 metals, its plasma frequencies missed the measured ones by 13% in the median and were mostly too high, most of all in the magnets Fe and FeSn, at 1.7 and 2.6 times the measured."}, "notes": ["BoltzTraP2 interpolated the bands from 372 irreducible k-points. The sums over the Fermi surface are at 300 K, without spin–orbit coupling, averaged over magnetic domains. The plasma frequency is Drude's, unscreened. All electrons are taken to have one mean free path λ, which isn't calculated. Correlations that make electrons heavier are left out.", "r²SCAN+rVV10 puts ytterbium's filled 4f states too high, so the real crystal may be a semiconductor, with no Fermi surface.", "These are the figures of the magnetic order that is given, and can change much with that order.", "The remaining notes are on the crystal's structure and ground state.", "r²SCAN binds trivalent Yb too weakly, by about 0.6 eV for each Yb atom beyond its usual error, and divalent YbCl₂ by 0.4, in our tests against measurement.", "r²SCAN+rVV10 can give a metal moments that are too large, or that the real one lacks, and can choose the wrong order."], "caution": "The crystal's structure or ground state is in some doubt; see the notes after the results.", "structure": {"cell": {"a": 4.44, "b": 21.235, "c": 4.571}, "sites": [["Yb", "4c", 0, 0.1875, 0.25], ["Sc", "4c", 0, 0.5579, 0.25], ["Sc", "4c", 0, 0.9484, 0.25], ["Bi", "4c", 0, 0.3394, 0.25]], "relaxed_in": "r²SCAN+rVV10", "starting_structure": "a guess, made by putting other elements into another crystal's structure, and relaxing or resizing it with learned potentials"}, "values": {"plasma_frequency_eV": 1.03, "rms_fermi_velocity_1e5_m_per_s": 1.4, "resistivity_times_mean_free_path_1e-16_ohm_m2": 71.8, "lowest_plasma_frequency_eV": 0.58, "highest_plasma_frequency_eV": 1.32, "resistivity_times_mean_free_path_along_best_axis_1e-16_ohm_m2": 48.2, "resistivity_times_mean_free_path_along_worst_axis_1e-16_ohm_m2": 172}, "ground_state": {"method": "r²SCAN+rVV10", "program": "dft", "energy_above_hull_meV_per_atom": 0, "magnetic_order": "antiferromagnetic", "kind_of_order_is_decided_in_this_method": false}, "notes_on_the_results": {"notes": ["The plasma frequency is 1.32 eV along c, 1.05 along a and 0.58 along b, with a root mean square of 1.03. On their own k-mesh, these sums have 0.56 states per eV and atom at the Fermi level.", "The resistivity times λ is 48.2 × 10⁻¹⁶ Ω m² along c, 65.8 along a and 172 along b, with a harmonic mean of 71.8.", "The remaining notes are on the crystal's structure and ground state.", "The magnetic order is undecided, since the lowest states are too close to rank with confidence.", "r²SCAN puts ytterbium's filled 4f states too high, which often closes a gap. In that functional the crystal's electrons nearly fill whole bands, so the real one may well be a semiconductor.", "Spin–orbit coupling takes the ground state's density of states at the Fermi level from 0.64 to 2.56 per eV per atom. So large a change may come from a sharp peak, and is then unreliable."]}, "run_times": {"this_property": ["r²SCAN+rVV10 single point with band energies, 5 runs (16 atoms, 216 k-points, spin-polarised): from 69 s (bands at 372 k-points) to 4.5 min (bands at 320 k-points) on 16 vCPUs, summing to 11 min.", "BoltzTraP2, band interpolation and Boltzmann transport, 3 runs (16 atoms): from 5 s (72 bands, 52 irreducible k-points) to 7 s (72 bands, 372 irreducible k-points) on 4 vCPUs (AMD EPYC), summing to 18 s.", "Together these used 2.9 vCPU-hours."]}}